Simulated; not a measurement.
{"formula": "CuBr", "space_group": "F-43m", "property": "a U for most anions' p and metals' d shells, and the gap", "method": {"name": "ACBN0, starting from the crystal as relaxed in r²SCAN", "program": "Octopus 16.4; Quantum ESPRESSO 7.5", "run_in": "PBEsol+U by ACBN0", "as_run": ["Octopus calculated a U, less its J, for each shell below, from its own orbitals and occupations by ACBN0, self-consistently in PBEsol, without spin or spin–orbit coupling and with no atom moved."], "by_quantity": ["band gap: PBEsol with ACBN0's U's"], "in_general": "ACBN0 gives most anions' p shells and most metals' filled or filling d shells a U, from their Hartree–Fock energy, self-consistently in PBEsol without spin–orbit coupling. Its orbitals aren't orthogonalised, which can change gaps by 1 eV. A magnet starts from its ground state's order, and its orbitals' states aren't searched. On 67 crystals, four magnetic, our tests missed measured gaps by 0.5 eV on average, and by up to 2.4. Octopus calculates the U's and the bands, and Quantum ESPRESSO checks the gap with the same U's. Our own scripts read the gaps from them."}, "notes": ["Octopus calculated a U, less its J, for each shell below, from its own orbitals and occupations by ACBN0, self-consistently in PBEsol, without spin or spin–orbit coupling and with no atom moved.", "Hubbard U: Cu 3d 8.89 and Br 4p 2.05 eV. No other shell gets one. A state counts towards a U by its share on that shell, so the U is smaller, often by half, where the shell's band mixes with another.", "The band edges were sought on the k-mesh, and at the ground state's own edges and nearest valleys."], "values": {"band_gap_by_ACBN0_in_eV": 2.13, "mean_U_of_the_most_electronegative_anion's_p_shell_by_ACBN0_in_eV": 2.1}, "structure": {"cell": {"a": 5.656}, "sites": [["Cu", "4a", 0, 0, 0], ["Br", "4c", 0.25, 0.25, 0.25]], "relaxed_in": "r²SCAN", "starting_structure": "a measured one from the Crystallography Open Database"}, "notes_on_the_results": {"notes": ["Band gap: those U's give 2.13 eV (Quantum ESPRESSO, which checks it, gives 2.16 eV). It is direct. In plain PBEsol, on the same structure, the gap is 0.33 eV."]}, "run_times": {"this_calculation": ["Octopus, PBEsol ACBN0 self-consistent DFT+U ground state with a second run without U (2 atoms, 4×4×4 k-mesh, 24×24×24 real-space grid): 68 s on 16 vCPUs (AMD EPYC)."]}}